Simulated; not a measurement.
{"material": "RhBi2", "space_group": "P2_1/c (14)", "method": "Plane-wave PAW DFT in our DFT code, on a perfect, fully ordered crystal, which may really be disordered, or stable only at another pressure or temperature. The main method, r²SCAN, relaxed it at 0 K within its space group, and searched its primitive cell for a lower electronic or magnetic state. Its Fermi surface is in r²SCAN, PBEsol, LAK (the meta-GGA of Lebeda, Aschebrock and Kümmel), HSE06 and r²SCAN with spin–orbit coupling, all from that structure and any moments, with no further search. Spin–orbit coupling is left out unless it's named. The interpolated bands were cut into sheets at a row of energies, for a thermal mean at 295 K, and Chambers's formula was summed over the electrons' semiclassical orbits on them, without magnetic breakdown. Except in any section on phonons, the scattering isn't calculated. Every state is assumed to have either the same mean free path λ or the same relaxation time, whose size then cancels from the weak-field Hall coefficient.", "definitions": "The Hall tensor R is that of E = (R B) × J, and is negative for electrons. Its mean is a third of its trace. The Hall density is 1/|eR|, from that mean, and counts the carriers only for a single round pocket. ρλ is the resistivity times an equal path, and its mean is that of the mean conductivity. The Hall mobility is the size of the mean R over the mean resistivity, so in an anisotropic metal it mixes directions. It's left out where the anisotropy is extreme, or puts it above the mobility for every choice of axes. The ballistic conductance is per area of the named plane. x lies along a, y in the plane of a and b, and z at right angles to both.", "tests": "Our tests, as shares of a Hall tensor's largest component (or of 0.5e-10 m³/C, if that is more), for assumed scattering: in the main method, finer meshes and sheets moved about 4,000 metals' tensors at 0 K by a median 0.3%, about one in 100 by over 10%, and the worst by 56%. Our own sum over the triangles stands in for the orbits where the usual sheets failed, where ρλ differs over tenfold between directions, or where the tensors at 0 and 295 K lie very far apart. In PBEsol, VASP with BoltzTraP2 repeated 131 cells of up to 8 atoms within a median 2.5% for equal paths and 5% for equal times, though a tenth were over about 20% off, and the worst 73%. The finer settings moved the mean transverse magnetoresistance at 100 T nm by a median 0.3% of itself and up to 20%, where it's over 0.001%. HSE06's k-mesh is twice as coarse as the others', and neither it nor the phonons' meshes were tested.", "lab_check": "Our Hall coefficients missed their lab check, which was fixed beforehand for equal paths. In 15 nonmagnetic compounds at room temperature, two of them silicides and none an aluminide, the main method's differed from the measured ones by a median 59%, with one sign wrong, and 5 of 14 elements' signs were wrong too. For equal times the compounds' differed by 57%, with no sign wrong. With the phonons' own scattering they differed by 39%, with no sign wrong, in the 14 that gave a value. Most of the measurements are of films or were read off figures, and three doubtful ones were left out. Other studies of three of our worst misses, which we looked for only afterwards, differ from those used by up to tenfold and lie nearer to ours, so these figures may overstate our errors up to twofold.", "series": ["The Bi–Rh system: Hall coefficients"], "doubts": ["Some of these results are doubtful; see the notes after them."], "with_the_phonons'_scattering": "Its phonons weren't calculated, so its stability is unchecked too.", "Hall_coefficient_at_295_K_for_assumed_scattering_1e-10_m3_C": {"r²SCAN": {"equal_mean_free_paths": {"xx": 0.844, "xz": 16.9, "yy": -18.6, "zx": 8.77, "zz": -19.1, "mean": -12.3}, "equal_relaxation_times": {"xx": 8.82, "xz": 13.6, "yy": -5.41, "zx": 6.25, "zz": -5.24, "mean": -0.609}}, "PBEsol": {"equal_mean_free_paths": {"xx": 5.09, "xz": 13.5, "yy": -13.0, "zx": 3.93, "zz": -17.6, "mean": -8.49}, "equal_relaxation_times": {"xx": 9.72, "xz": 11.7, "yy": -2.94, "zx": 3.4, "zz": -5.74, "mean": 0.347}}, "LAK": {"equal_mean_free_paths": {"xx": 0.491, "xz": 18.8, "yy": -20.6, "zx": 12.1, "zz": -16.8, "mean": -12.3}, "equal_relaxation_times": {"xx": 8.62, "xz": 14.7, "yy": -7.08, "zx": 7.24, "zz": -5.83, "mean": -1.43}}, "HSE06": {"equal_mean_free_paths": {"xx": -7.4, "xz": 19.2, "yy": -27.7, "zx": 15.2, "zz": -19.4, "mean": -18.2}, "equal_relaxation_times": {"xx": 11.5, "xz": 14.1, "yy": -5.13, "zx": 8.46, "zz": -0.188, "mean": 2.06}}, "r²SCAN with spin–orbit coupling": {"equal_mean_free_paths": {"xx": 58.9, "xz": -3.35, "yy": -6.84, "zx": 4.62, "zz": 90.9, "mean": 47.7}, "equal_relaxation_times": {"xx": -68.4, "xz": 17.0, "yy": -107.0, "zx": 37.8, "zz": 1.65, "mean": -58.0}}}, "its_mean_for_equal_paths": {"sign": "The methods disagree on its sign.", "range_across_methods_1e-10_m3_C": 65.9, "as_percent_of_their_mean_size": 330.0, "equal_times_give_the_opposite_sign_in": ["PBEsol", "HSE06", "r²SCAN with spin–orbit coupling"]}, "from_that_mean": {"r²SCAN": {"sign": "as of electrons", "Hall_density_1e22_per_cm3": 0.508, "Hall_density_per_atom": 0.126, "Hall_mobility_for_each_nm_of_path_cm2_V_s": 2.09}, "LAK": {"sign": "as of electrons", "Hall_density_1e22_per_cm3": 0.507, "Hall_density_per_atom": 0.126, "Hall_mobility_for_each_nm_of_path_cm2_V_s": 1.84}}, "by_band_in_r²SCAN_for_equal_paths": {"about": "The bands near the Fermi level, upwards in energy, but for those with next to no part. Two that a screw axis sticks together on a face of the zone count as one.", "bands": [{"percent_of_the_conductivity": 47.5, "part_of_the_mean_Hall_coefficient_1e-10_m3_C": 25.8}, {"percent_of_the_conductivity": 52.5, "part_of_the_mean_Hall_coefficient_1e-10_m3_C": -38.0}, {"percent_of_the_conductivity": 0.0, "part_of_the_mean_Hall_coefficient_1e-10_m3_C": -0.097}]}, "magnetoresistance": {"about": "The rise of the resistivity in a field, in % and to no finer than 0.001, for equal paths. It depends only on the field times the path. A mean is over fields and currents along x, y and z. These values have no lab check.", "transverse_mean": {"r²SCAN": {"100 T nm": 2.7, "1000 T nm": 110.0}, "PBEsol": {"100 T nm": 3.2, "1000 T nm": 110.0}, "LAK": {"100 T nm": 2.7, "1000 T nm": 120.0}, "HSE06": {"100 T nm": 2.6, "1000 T nm": 130.0}, "r²SCAN with spin–orbit coupling": {"100 T nm": 5.1, "1000 T nm": 190.0}}, "longitudinal_mean": {"r²SCAN": {"100 T nm": 1.1, "1000 T nm": 20.0}, "PBEsol": {"100 T nm": 1.6, "1000 T nm": 24.0}, "LAK": {"100 T nm": 0.97, "1000 T nm": 18.0}, "HSE06": {"100 T nm": 0.83, "1000 T nm": 16.0}, "r²SCAN with spin–orbit coupling": {"100 T nm": 1.3, "1000 T nm": 17.0}}, "in_r²SCAN_at_100_T_nm": {"field along x": {"current along x": 1.6, "current along y": 2.5, "current along z": 2.8}, "field along y": {"current along x": 2.6, "current along y": 0.48, "current along z": 2.3}, "field along z": {"current along x": 3.7, "current along y": 2.5, "current along z": 1.1}}}, "Fermi_surface": {"r²SCAN": {"rho_lambda_1e-16_ohm_m2": {"xx": 85.6, "xz": 35.9, "yy": 45.0, "zx": 35.9, "zz": 83.5, "mean": 58.7}, "mean_speed_1e5_m_s": 5.36, "ballistic_conductance_1e15_S_m2": {"(001)": 0.12, "(100)": 0.0949, "(010)": 0.154, "(110)": 0.12, "(101)": 0.0825, "(011)": 0.132, "(111)": 0.104}}, "PBEsol": {"rho_lambda_1e-16_ohm_m2": {"xx": 72.3, "xz": 31.0, "yy": 35.8, "zx": 31.0, "zz": 70.5, "mean": 48.1}, "mean_speed_1e5_m_s": 5.24, "ballistic_conductance_1e15_S_m2": {"(001)": 0.144, "(100)": 0.113, "(010)": 0.191, "(110)": 0.148, "(101)": 0.099, "(011)": 0.162, "(111)": 0.127}}, "LAK": {"rho_lambda_1e-16_ohm_m2": {"xx": 96.1, "xz": 39.7, "yy": 52.0, "zx": 39.7, "zz": 93.0, "mean": 66.8}, "mean_speed_1e5_m_s": 5.27, "ballistic_conductance_1e15_S_m2": {"(001)": 0.106, "(100)": 0.0844, "(010)": 0.134, "(110)": 0.105, "(101)": 0.0732, "(011)": 0.116, "(111)": 0.0914}}, "HSE06": {"rho_lambda_1e-16_ohm_m2": {"xx": 87.4, "xz": 34.1, "yy": 51.4, "zx": 34.1, "zz": 83.3, "mean": 63.3}, "mean_speed_1e5_m_s": 5.85, "ballistic_conductance_1e15_S_m2": {"(001)": 0.114, "(100)": 0.091, "(010)": 0.137, "(110)": 0.11, "(101)": 0.0802, "(011)": 0.122, "(111)": 0.0974}}, "r²SCAN with spin–orbit coupling": {"rho_lambda_1e-16_ohm_m2": {"xx": 212.0, "xz": 53.6, "yy": 141.0, "zx": 53.6, "zz": 216.0, "mean": 176.0}, "mean_speed_1e5_m_s": 3.26, "ballistic_conductance_1e15_S_m2": {"(001)": 0.039, "(100)": 0.0351, "(010)": 0.0492, "(110)": 0.0417, "(101)": 0.033, "(011)": 0.0438, "(111)": 0.0373}}}, "at_0_K": {"Hall_coefficient_1e-10_m3_C": {"r²SCAN": {"equal_mean_free_paths": {"xx": -4.55, "xz": 20.1, "yy": -23.4, "zx": 11.9, "zz": -23.9, "mean": -17.3}, "equal_relaxation_times": {"xx": 7.16, "xz": 14.8, "yy": -5.9, "zx": 8.05, "zz": -5.05, "mean": -1.26}}, "PBEsol": {"equal_mean_free_paths": {"xx": 3.83, "xz": 16.4, "yy": -12.8, "zx": 4.32, "zz": -22.9, "mean": -10.6}, "equal_relaxation_times": {"xx": 10.7, "xz": 12.6, "yy": -1.36, "zx": 3.03, "zz": -6.57, "mean": 0.932}}, "LAK": {"equal_mean_free_paths": {"xx": -3.33, "xz": 22.4, "yy": -25.8, "zx": 14.6, "zz": -22.3, "mean": -17.1}, "equal_relaxation_times": {"xx": 8.32, "xz": 15.8, "yy": -6.7, "zx": 8.45, "zz": -5.13, "mean": -1.17}}, "HSE06": {"equal_mean_free_paths": {"xx": -9.22, "xz": 20.6, "yy": -30.2, "zx": 16.3, "zz": -21.7, "mean": -20.4}, "equal_relaxation_times": {"xx": 11.5, "xz": 14.8, "yy": -5.14, "zx": 8.91, "zz": -0.149, "mean": 2.06}}, "r²SCAN with spin–orbit coupling": {"equal_mean_free_paths": {"xx": 86.8, "xz": -11.0, "yy": 55.4, "zx": 12.1, "zz": 181.0, "mean": 108.0}, "equal_relaxation_times": {"xx": -145.0, "xz": 29.2, "yy": -175.0, "zx": 79.9, "zz": 24.7, "mean": -98.6}}}, "largest_change_of_a_component_with_finer_meshes_and_sheets_in_r²SCAN": {"equal_mean_free_paths": {"1e-10_m3_C": 0.065, "percent_of_the_largest_component": 0.3}, "equal_relaxation_times": {"1e-10_m3_C": 0.058, "percent_of_the_largest_component": 0.4}}}, "copper_calculated_likewise": {"Hall_coefficient_at_295_K_1e-10_m3_C": {"with_the_phonons'_scattering": {"r²SCAN": -0.399, "PBEsol": -0.389, "RPBE": -0.477}, "equal_mean_free_paths": {"r²SCAN": -0.357, "PBEsol": -0.358, "LAK": -0.35, "HSE06": -0.375}, "equal_relaxation_times": {"r²SCAN": -0.452, "PBEsol": -0.453, "LAK": -0.444, "HSE06": -0.472}}, "transverse_magnetoresistance_at_100_T_nm_percent": {"r²SCAN": 0.027, "PBEsol": 0.027, "LAK": 0.027, "HSE06": 0.028}}, "structure_in_r²SCAN": {"conventional_cell": {"lengths_A": [6.9535, 6.8586, 7.004], "angles_deg": [90.0, 117.06, 90.0]}, "primitive_vectors_A": [[6.9535, 0.0, 0.0], [0.0, 6.8586, 0.0], [-3.186, 0.0, 6.2375]], "fractional_sites": [["Rh", 0.2293, 0.9993, 0.2155], ["Rh", 0.7707, 0.4993, 0.2845], ["Rh", 0.7707, 0.0007, 0.7845], ["Rh", 0.2293, 0.5007, 0.7155], ["Bi", 0.153, 0.1416, 0.8294], ["Bi", 0.847, 0.6416, 0.6706], ["Bi", 0.847, 0.8584, 0.1706], ["Bi", 0.153, 0.3584, 0.3294], ["Bi", 0.3533, 0.6409, 0.129], ["Bi", 0.6467, 0.1409, 0.371], ["Bi", 0.6467, 0.3591, 0.871], ["Bi", 0.3533, 0.8591, 0.629]]}, "notes_on_the_results": {"doubts": ["In r²SCAN with spin–orbit coupling its Fermi surface is small, so a slight shift of its bands or slight doping could change these values greatly.", "In r²SCAN its bands' parts of the mean Hall coefficient for equal paths nearly cancel, so unequal scattering could change even its sign.", "In r²SCAN its ρλ differs 2.7-fold between directions, so a polycrystal's Hall coefficient can lie far from this mean."]}, "run_times": ["r²SCAN relaxation of the crystal, with a search for lower electronic states, in our DFT code (12 atoms): 393 s on 32 vCPUs (Intel Xeon).", "r²SCAN Fermi sheets at 295 K, with their orbits in a magnetic field, in our DFT code (12 atoms): 237 s on 16 vCPUs (Intel Xeon).", "r²SCAN Fermi sheets at 0 K, with their orbits in a magnetic field, in our DFT code, 2 runs (12 atoms): 42 to 263 s each on 16 vCPUs (AMD EPYC, Intel Xeon).", "PBEsol Fermi sheets at 295 K, with their orbits in a magnetic field, in our DFT code (12 atoms): 147 s on 16 vCPUs (AMD EPYC).", "PBEsol Fermi sheets at 0 K, with their orbits in a magnetic field, in our DFT code (12 atoms): 25 s on 16 vCPUs (AMD EPYC).", "LAK Fermi sheets at 295 K, with their orbits in a magnetic field, in our DFT code (12 atoms): 253 s on 16 vCPUs (Intel Xeon).", "LAK Fermi sheets at 0 K, with their orbits in a magnetic field, in our DFT code (12 atoms): 58 s on 16 vCPUs (AMD EPYC).", "HSE06 Fermi sheets at 295 K, with their orbits in a magnetic field, in our DFT code (12 atoms): 231 s on 16 vCPUs (AMD EPYC).", "HSE06 Fermi sheets at 0 K, with their orbits in a magnetic field, in our DFT code (12 atoms): 155 s on 16 vCPUs (AMD EPYC).", "r²SCAN with spin–orbit coupling Fermi sheets at 295 K, with their orbits in a magnetic field, in our DFT code (12 atoms): 670 s on 16 vCPUs (Intel Xeon).", "r²SCAN with spin–orbit coupling Fermi sheets at 0 K, with their orbits in a magnetic field, in our DFT code (12 atoms): 177 s on 16 vCPUs (AMD EPYC)."]}